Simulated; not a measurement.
{"formula": "Pd7Bi2SbAs2", "space_group": "I4/mmm", "property": "electric field gradients and quadrupole couplings", "method": {"name": "r²SCAN", "program": "dft", "known_error": "In our tests on 74 crystals, 83 quadrupole couplings of various elements lay typically 10% from the measured ones, and within 25% four times in five, though small ones can be far off."}, "notes": ["The gradients are for atoms at rest. Vzz is the tensor's principal value of largest size. A coupling is the size of eQVzz/h, for the isotope's tabulated quadrupole moment Q (Stone, IAEA, INDC(NDS)-0833, 2021, and for Bi arXiv:2503.19488). A site's number counts its element's sites in the structure's order. The gradients are calculated with harder PAW data than usual, which can change the gradients at elements other than Bi by about a tenth.", "Spin–orbit coupling is left out, which can move the gradients at and beside Bi and Sb. In our tests it moved some heavy elements' by next to nothing, and Bi's in Bi₂Se₃ by over half."], "caution": "Some of these results are doubtful; see the notes after them.", "values": {"sites": {"Pd1": {"Vzz_1e21_V_per_m2": null}, "Pd2": {"Vzz_1e21_V_per_m2": null}, "Pd3": {"Vzz_1e21_V_per_m2": null}, "Bi": {"Vzz_1e21_V_per_m2": -13.4, "asymmetry": 0.05, "Vzz_axis": "along c (towards a neighbouring Pd)", "isotope": "209Bi", "quadrupole_coupling_size_MHz": 137, "highest_NQR_line_MHz": 22.8}, "Sb": {"Vzz_1e21_V_per_m2": 11.9, "asymmetry": 0.01, "isotope": "121Sb", "quadrupole_coupling_size_MHz": 157, "highest_NQR_line_MHz": 47.1}, "As": {"Vzz_1e21_V_per_m2": -8.71, "asymmetry": 0.01, "isotope": "75As", "quadrupole_coupling_size_MHz": 65.5, "highest_NQR_line_MHz": 32.8}}}, "structure": {"cell": {"a": 3.98, "c": 30.326}, "sites": [["Pd", "2a", 0, 0, 0], ["Pd", "4e", 0, 0, 0.196], ["Pd", "8g", 0, 0.5, 0.0685], ["Bi", "4e", 0, 0, 0.2881], ["Sb", "2b", 0, 0, 0.5], ["As", "4e", 0, 0, 0.1161]], "relaxed_in": "r²SCAN", "starting_structure": "a calculated one from the Alexandria database"}, "ground_state": {"method": "r²SCAN", "program": "dft", "energy_above_hull_meV_per_atom": 45, "magnetic_order": "none"}, "notes_on_the_results": {"notes": ["In 10²¹ V/m², Vzz comes out as −5.25 (asymmetry 0.01) at Pd1, −6.41 (asymmetry 0.01) at Pd2 and +3.65 (asymmetry 0.92) at Pd3. That isn't given as a value, since it's what is left of large parts that cancel, on which our codes have disagreed.", "At Bi, a coarser mesh of k-points changes the gradient by 5%.", "By Löwdin's projections, Bi's p orbital along the axis of Vzz holds 1.04 electrons, and the two across it 1.02 each on average. These counts move charge from anions to cations, so they compare only between sites with like neighbours, and to about 0.03 electron. In our tests an imbalance of under 0.2 electron followed the gradient poorly.", "At Sb and As, a coarser mesh of k-points may change the gradient by up to a quarter, or by 0.04 × 10²¹ V/m² where it is small.", "Where the asymmetry is near 1, Vzz's sign and axis say little.", "The remaining notes are on the crystal's structure and ground state.", "The crystal's relaxation moved far from the starting structure.", "The crystal's relaxation began in space group C2/m with 12 atoms in the primitive cell, and ended within 0.03 Å of the higher symmetry of space group I4/mmm."]}, "run_times": {"this_property": ["r²SCAN single point with electric field gradients, 2 runs (12 atoms, 800 eV cutoff): 25 s (405 k-points) and 41 s (864 k-points) on 16 vCPUs (AMD EPYC).", "r²SCAN single point (12 atoms, 405 k-points): 16 s on 16 vCPUs (AMD EPYC).", "Together these used 22 vCPU-minutes."]}}